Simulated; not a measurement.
{"formula": "Hg2Ge2AsP3", "space_group": "C2", "property": "surface energy and work function", "of": {"face": "(2 0 -1)", "terminations": ["half a plane of P, with Hg at 0.55 Å beneath it as cut", "half a plane of P, with Hg at 0.55 Å beneath it as cut"]}, "method": {"name": "r²SCAN on a slab", "program": "dft", "known_error": "In our r²SCAN tests, work functions were 0.2 eV too low on average and up to 0.7 (37 faces of 16 crystals), and five elements' mean surface energies within 21% of measurement; compounds' are untested."}, "notes": ["The surface stress is rough: in our test on one face of a metal, it went from 0.8 to 1.9 N/m with the mesh and the thickness.", "The cut leaves half of one plane on each side, and a face that ends in a whole plane can have very different values.", "The cut breaks 8.3 Hg–P (2.54 to 2.55 Å) and 2.8 Ge–P (2.34 Å) bonds per nm², for the two new faces together.", "The slab's two sides end in the same planes, but their atoms may lie differently, so its energy and stress are their means, and any pair of numbers has one for each.", "The slab is bare and stoichiometric. A learned potential (PET-OMat) chose its cut and starting positions, from which r²SCAN relaxed it, with its middle held. A reconstruction may have been missed, and no other thickness was tried.", "The values leave out spin–orbit coupling.", "The remaining notes are on the crystal's structure and ground state.", "The ground state's two gaps alone don't show whether spin–orbit coupling has inverted the bands."], "caution": "Some of these results are doubtful; see the notes after them.", "structure": {"cell": {"a": 12.421, "b": 5.773, "c": 5.803, "beta": 117.37}, "sites": [["Hg", "4c", 0.1303, 0, 0.8684], ["Ge", "4c", 0.1263, 0.4854, 0.38], ["As", "2a", 0, 0.7164, 0], ["P", "2b", 0, 0.2701, 0.5], ["P", "4c", 0.2494, 0.2365, 0.282]], "relaxed_in": "r²SCAN", "starting_structure": "a calculated one from the Open Quantum Materials Database", "slab": {"atoms": 48, "thickness_A": 15.4, "surface_cell": {"a": 6.89, "b": 10.68, "gamma": 78.9}}}, "values": {"mean_surface_energy_J_per_m2": 0.64, "work_function_eV": null, "mean_tensile_surface_stress_averaged_over_directions_N_per_m": 1.5, "outer_atoms_move_out_from_slab_middle_A": [{"P": -0.31}, {"P": -0.28}]}, "ground_state": {"method": "r²SCAN", "program": "dft", "energy_above_hull_meV_per_atom": 22, "magnetic_order": "none"}, "notes_on_the_results": {"notes": ["The crystal has next to no gap, but the slab has one of 0.36 eV, and its Fermi level is taken at the middle of that. So its levels are unreliable, and aren't given as values.", "Relaxing forms new P–P bonds of 2.28 Å.", "It moves P atoms by up to 1.4 Å, so the values are of a face that has rearranged, and may no longer end as it was cut.", "Another cut of this face gives 0.67 J/m², as the mean of its two sides.", "Another cut of this face gives 0.71 J/m².", "The remaining notes are on the crystal's structure and ground state.", "In r²SCAN, a gap as narrow as this crystal's is often half the real one, or less."]}, "run_times": {"this_property": ["The learned potential PET-OMat, first guess at the structure, which DFT may not use (8 atoms): 12 s on 4 vCPUs (AMD EPYC).", "The learned potential PET-OMat, screening and relaxations of candidate slabs, 3 runs (at most 112 atoms): from 78 s (1 face) to 4.3 min (15 faces) on 16 vCPUs (AMD EPYC), summing to 7.0 min.", "r²SCAN relaxation in a fixed cell, 8 runs (cell with vacuum): from 64 s (24 atoms, 42 k-points, 6 steps) to 3.0 min (48 atoms, 28 k-points, 11 steps) on 16 vCPUs (AMD EPYC), summing to 15 min.", "r²SCAN single point, 16 runs: from 31 s (8 atoms, 1,040 k-points) to 2.0 min (48 atoms, 48 k-points, cell with vacuum) on 16 vCPUs (AMD EPYC), summing to 18 min.", "r²SCAN single point with band energies, 4 runs (48 atoms, cell with vacuum): from 2.0 min (50 k-points, bands at 18 k-points) to 2.6 min (48 k-points, bands at 17 k-points) on 16 vCPUs (AMD EPYC), summing to 9.3 min.", "Together these used 13 vCPU-hours.", "These runs were for 8 cuts of its faces together."]}}